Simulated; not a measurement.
{"formula": "Sc5Ga2Si", "space_group": "I4/mcm", "property": "a calculation that gave no result", "of": {"calculation": "magnetocrystalline anisotropy", "settings": {"functional": "r2SCAN", "self-consistent": false}}, "method": {"name": "magnetocrystalline anisotropy, for the crystal as relaxed in r²SCAN", "program": "dft"}, "caution": "The crystal's structure or ground state is in some doubt; see the notes after the results.", "structure": {"cell": {"a": 7.186, "c": 12.574}, "sites": [["Sc", "4c", 0, 0, 0], ["Sc", "16l", 0.1648, 0.6648, 0.1494], ["Ga", "8h", 0.3712, 0.8712, 0], ["Si", "4a", 0, 0, 0.25]], "relaxed_in": "r²SCAN", "starting_structure": "a calculated one from the Alexandria database"}, "ground_state": {"method": "r²SCAN", "program": "dft", "energy_above_hull_meV_per_atom": 49, "magnetic_order": "ferromagnetic", "kind_of_order_is_decided_in_this_method": false}, "notes_on_the_results": {"notes": ["The anisotropy is not settled, since the spins' response to spin–orbit coupling could not be solved.", "The remaining notes are on the crystal's structure and ground state.", "The magnetic order is undecided, since the lowest states are too close to rank with confidence. DFT often gives a metal weak moments that the real one lacks, so this one's may not be real."]}, "run_times": {"this_calculation": ["r²SCAN single point with force-theorem magnetic anisotropy, stopped by an error (16 atoms, 147 k-points, spin-polarised): 39 s on 16 vCPUs (AMD EPYC)."]}}